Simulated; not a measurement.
{"formula": "NiCoP2O7", "space_group": "C2", "property": "phonon spectrum", "method": {"name": "harmonic phonons by finite displacements in r²SCAN+U", "program": "The DFT code for the forces and phonopy 4.13 for the interpolation, with our own scripts for the force constants and sums", "known_error": "In our tests of r²SCAN on magnetic insulators, mostly with a U, the highest optical frequency at Γ, without any longitudinal shift, was typically 1% from the measured one and at worst 35% (17 crystals), and the entropy, which lacks the spins' part, up to 22% too low (4)."}, "notes": ["The force constants are from frozen waves at 6 distinct wavevectors, on a superlattice that is at least 8 Å across.", "The LO–TO splitting is from Born charges and ε∞ found by perturbation theory with PBEsol+U, on the crystal as relaxed in PBEsol+U, with a U of 3.32 eV on Co and 6.2 eV on Ni, so the longitudinal modes and the highest frequency are less sure than the rest.", "The optical frequencies at Γ are without the shift of the longitudinal modes.", "On a superlattice under 10 Å across the displacements may be off by 5% or more, since it has few of the long waves on which they rest.", "The sums over the modes are given whether or not the crystal survives to each temperature, and leave out anharmonicity, thermal expansion and the spins' part.", "An instability between the calculated wavevectors could be missed, as could a weak one to a uniform strain.", "The Debye temperature is that of a Debye spectrum with the same mean frequency, and can lie far from the usual one, which rests on the sound waves.", "The dispersion's lines are in the reciprocal axes of the conventional cell, and run from Γ up to the wave that doubles the primitive cell. A point with * is interpolated, which is least sure for the lowest branches, and can make a real mode imaginary. At ζ = 0 the longitudinal modes have their shift for that direction. On a superlattice under 10 Å across, a low mode with * can be off by half or more, as one was in our test of HfVGe.", "Wavevectors q are in the reciprocal axes of the conventional cell. After ≡ comes the shortest equivalent one.", "The remaining notes are on the crystal's structure and ground state.", "In our tests on oxides, the gap in r²SCAN with a U missed measured ones by 0.5 eV on average, and was about as often too wide as too narrow.", "r²SCAN+U can choose the wrong magnetic order, or give one to a crystal that really has none."], "values": {"has_imaginary_modes": false, "highest_frequency_cm-1": 1230, "optical_frequencies_at_gamma_cm-1": [103, 107, 130, 168, 186, 201, 214, 223, 272, 299, 326, 360, 378, 398, 414, 421, 492, 511, 525, 527, 565, 575, 725, 938, 1037, 1059, 1067, 1083, 1103, 1148], "highest_longitudinal_frequency_at_gamma_cm-1": 1230, "frequencies_at_zone_boundary_cm-1": {"q = (1, 0, 1/2) ≡ (0, 1, 1/2)": [40, 96, 115, 119, 150, 153, 175, 183, 184, 191, 230, 271, 297, 330, 355, 362, 386, 413, 425, 446, 518, 527, 557, 558, 586, 734, 951, 1029, 1072, 1092, 1096, 1135, 1158], "q = (1/2, 1/2, 1/2)": [49, 88, 114, 136, 142, 164, 178, 190, 218, 234, 247, 263, 276, 316, 333, 353, 401, 406, 430, 438, 518, 555, 566, 575, 589, 715, 945, 1031, 1062, 1080, 1108, 1153, 1168], "q = (0, 0, 1/2)": [59, 122, 125, 142, 143, 155, 157, 214, 223, 238, 259, 262, 264, 270, 338, 380, 393, 418, 425, 466, 518, 527, 557, 574, 574, 725, 962, 1025, 1052, 1075, 1090, 1134, 1225], "q = (1/2, 1/2, 0)": [72, 84, 101, 120, 144, 157, 190, 195, 203, 226, 247, 250, 265, 313, 338, 363, 409, 420, 450, 458, 516, 520, 567, 591, 603, 716, 957, 1036, 1062, 1083, 1106, 1122, 1202], "q = (1, 0, 0) ≡ (0, 1, 0)": [74, 108, 111, 133, 141, 166, 181, 193, 224, 235, 244, 244, 278, 289, 328, 390, 407, 425, 431, 467, 509, 518, 535, 547, 610, 736, 957, 1032, 1046, 1067, 1101, 1157, 1183]}, "dispersion_cm-1": {"(ζ, 0, 0)": {"ζ = 0": [0, 0, 0, 107, 108, 130, 180, 201, 208, 216, 223, 295, 299, 326, 360, 378, 398, 414, 428, 492, 517, 527, 561, 575, 622, 725, 965, 1037, 1067, 1083, 1096, 1105, 1212], "ζ = 1/2*": [63, 85, 110, 125, 132, 165, 181, 186, 202, 218, 233, 260, 291, 306, 339, 371, 410, 413, 450, 460, 514, 521, 562, 595, 605, 723, 967, 1034, 1057, 1077, 1094, 1143, 1197], "ζ = 1": [74, 108, 111, 133, 141, 166, 181, 193, 224, 235, 244, 244, 278, 289, 328, 390, 407, 425, 431, 467, 509, 518, 535, 547, 610, 736, 957, 1032, 1046, 1067, 1101, 1157, 1183]}, "(0, ζ, 0)": {"ζ = 0": [0, 0, 0, 103, 114, 130, 168, 186, 202, 214, 230, 272, 299, 360, 363, 378, 399, 415, 421, 495, 511, 525, 527, 565, 598, 726, 938, 1043, 1059, 1080, 1103, 1148, 1182], "ζ = 1/2*": [38, 83, 103, 113, 134, 151, 170, 191, 199, 215, 255, 257, 278, 328, 349, 384, 406, 418, 425, 483, 509, 522, 531, 556, 603, 731, 946, 1038, 1055, 1083, 1090, 1154, 1183], "ζ = 1": [74, 108, 111, 133, 141, 166, 181, 193, 224, 235, 244, 244, 278, 289, 328, 390, 407, 425, 431, 467, 509, 518, 535, 547, 610, 736, 957, 1032, 1046, 1067, 1101, 1157, 1183]}, "(0, 0, ζ)": {"ζ = 0": [0, 0, 0, 107, 113, 130, 169, 194, 201, 214, 223, 299, 326, 342, 363, 378, 398, 414, 421, 492, 517, 527, 531, 565, 575, 725, 940, 1037, 1067, 1083, 1103, 1132, 1220], "ζ = 1/4*": [69, 80, 91, 120, 127, 142, 166, 182, 208, 216, 246, 281, 295, 320, 358, 388, 392, 407, 421, 484, 516, 526, 547, 565, 578, 725, 950, 1031, 1061, 1078, 1098, 1133, 1223], "ζ = 1/2": [59, 122, 125, 142, 143, 155, 157, 214, 223, 238, 259, 262, 264, 270, 338, 380, 393, 418, 425, 466, 518, 527, 557, 574, 574, 725, 962, 1025, 1052, 1075, 1090, 1134, 1225]}}, "density_of_states": {"bin_width_cm-1": 100, "percent_of_modes": [6, 18, 15, 11, 10, 14, 1, 3, 0, 3, 11, 7, 1]}, "mean_frequency_cm-1": 486, "mean_frequency_by_element_cm-1": {"Ni": 203, "Co": 179, "P": 647, "O": 524}, "debye_temperature_of_the_mean_frequency_K": 932, "widest_gap_cm-1": 197, "branch_groups": [{"branches": 20, "range_cm-1": [0, 495], "kinetic_energy_percent": {"O": 60, "Co": 15, "Ni": 15, "P": 10}}, {"branches": 5, "range_cm-1": [508, 630], "kinetic_energy_percent": {"O": 72, "P": 26}}, {"branches": 1, "range_cm-1": [709, 737], "kinetic_energy_percent": {"P": 60, "O": 40}}, {"branches": 1, "range_cm-1": [934, 990], "kinetic_energy_percent": {"O": 88, "P": 12}}, {"branches": 6, "range_cm-1": [1024, 1230], "kinetic_energy_percent": {"O": 67, "P": 32}}], "zero_point_energy_meV_per_atom": 90.4, "vibrational_free_energy_meV_per_atom": {"50 K": 90, "100 K": 89, "200 K": 81, "298 K": 67, "600 K": -8, "1000 K": -159}, "vibrational_entropy_J_per_K_mol_atoms": {"50 K": 1.2, "100 K": 4.2, "200 K": 11.0, "298 K": 16.8, "600 K": 30.2, "1000 K": 41.8}, "isochoric_heat_capacity_J_per_K_mol_atoms": {"50 K": 2.5, "100 K": 6.8, "200 K": 12.8, "298 K": 16.4, "600 K": 21.6, "1000 K": 23.5}, "isochoric_specific_heat_at_298_K_J_per_g_K": 0.62, "mean_on_site_force_constant_N_per_m": {"Ni": 171, "Co": 145, "P": 1003, "O": 369}, "rms_displacement_along_one_axis_at_298_K_Å": {"Ni": 0.079, "Co": 0.093, "P": 0.069, "O": 0.106}, "rms_displacement_along_one_axis_at_0_K_Å": {"Ni": 0.042, "Co": 0.046, "P": 0.039, "O": 0.06}, "rms_displacement_by_axis_at_298_K_Å": {"Ni": {"a": 0.091, "b": 0.069, "c": 0.08}, "Co": {"a": 0.104, "b": 0.07, "c": 0.111}, "P": {"a": 0.069, "b": 0.076, "c": 0.063}, "O": {"a": 0.106, "b": 0.115, "c": 0.097}}}, "structure": {"cell": {"a": 6.482, "b": 8.319, "c": 4.476, "beta": 103.02}, "sites": [["Ni", "2a", 0, 0, 0], ["Co", "2a", 0, 0.3722, 0], ["P", "4c", 0.2176, 0.6813, 0.4059], ["O", "2b", 0, 0.6611, 0.5], ["O", "4c", 0.1223, 0.1854, 0.2865], ["O", "4c", 0.2175, 0.8362, 0.2264], ["O", "4c", 0.2354, 0.5313, 0.2165]], "relaxed_in": "r²SCAN+U (U = 2.4 eV on Ni and 2.3 eV on Co)", "starting_structure": "a calculated one from the Open Quantum Materials Database"}, "ground_state": {"method": "r²SCAN+U", "program": "dft", "energy_above_hull_meV_per_atom": 10, "magnetic_order": "antiferromagnetic"}, "notes_on_the_results": {"notes": ["The zone's boundary is listed only where a wave doubles the cell. The softest mode there has 76% of its kinetic energy on O and 12% on Ni. O moves furthest.", "The forces are those of its calculated antiferromagnetic order at 0 K."]}, "run_times": {"this_property": ["r²SCAN+U single point (22 atoms, 48 k-points, spin-polarised): 43 s on 4 vCPUs (AMD EPYC).", "r²SCAN+U single point, 154 runs (spin-polarised): from 11 s (22 atoms, 48 k-points) to 54 s (44 atoms, 24 k-points) on 16 vCPUs, summing to 79 min.", "PBEsol+U single point, 4 runs (22 atoms, spin-polarised): from 11 s (24 k-points, light settings) to 42 s (40 k-points) on 4 vCPUs (AMD EPYC), summing to 83 s.", "PBEsol+U single point (22 atoms, 180 k-points, spin-polarised): 17 s on 16 vCPUs (AMD EPYC).", "PBEsol+U search for the lowest filling of the orbitals, 2 runs (22 atoms, 12 k-points, spin-polarised, light settings): 23 to 50 s each on 4 vCPUs (AMD EPYC).", "PBEsol+U relaxation (22 atoms, 40 k-points, spin-polarised, 7 steps): 16 s on 16 vCPUs (AMD EPYC).", "PBEsol+U single point with band energies, 3 runs (22 atoms, 180 k-points, spin-polarised): from 18 s (bands at 10 k-points) to 41 s (bands at 110 k-points) on 16 vCPUs (AMD EPYC), summing to 86 s.", "PBEsol+U DFPT permittivity and Born charges with their ground state (22 atoms, 40 k-points, spin-polarised): 4.5 min on 16 vCPUs (AMD EPYC).", "phonopy, phonon spectrum and thermal properties from given force constants (11 atoms): 3 s on 4 vCPUs (AMD EPYC).", "phonopy, phonon density of states from given force constants (11 atoms): 2 s on 4 vCPUs (AMD EPYC).", "phonopy, phonon dispersion from given force constants (11 atoms): 2 s on 4 vCPUs (AMD EPYC).", "Together these used 23 vCPU-hours."]}}